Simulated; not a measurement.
{"formula": "C19H15BrO3", "space_group": "P-1", "property": "spin–orbit splittings at the band edges", "method": {"name": "r²SCAN with spin–orbit coupling", "program": "dft", "known_error": "In our tests on 11 semiconductors with no atom heavier than tellurium, r²SCAN's split-off energies were typically 5% under the measured ones (in Carrier and Wei, arXiv:cond-mat/0403409), while its gaps are usually too narrow, and its spin splittings have had only one test against measurement (Sakano et al., arXiv:1205.3005)."}, "notes": ["The bands, and so the gap, were made self-consistent with spin–orbit coupling, with no atom moved.", "The crystal has an inversion, which with time reversal keeps every level twofold, so no band's spins are split.", "Coordinates of k are in the reciprocal axes of the conventional cell.", "The remaining notes are on the crystal's structure and ground state.", "In a crystal of molecules, the gap in r²SCAN+rVV10 was typically 35 to 45% narrower than by G₀W₀ in our tests."], "structure": {"cell": {"a": 7.273, "b": 9.948, "c": 10.999, "alpha": 97.71, "beta": 95.3, "gamma": 106.49}, "sites": [["C", "2i", 0.0044, 0.2379, 0.247], ["C", "2i", 0.0248, 0.746, 0.2084], ["C", "2i", 0.0517, 0.852, 0.3034], ["C", "2i", 0.1187, 0.2725, 0.9016], ["C", "2i", 0.1244, 0.6333, 0.2065], ["C", "2i", 0.145, 0.2415, 0.3374], ["C", "2i", 0.1966, 0.8443, 0.7463], ["C", "2i", 0.2619, 0.5128, 0.6124], ["C", "2i", 0.3071, 0.07, 0.0757], ["C", "2i", 0.3283, 0.7377, 0.9198], ["C", "2i", 0.3239, 0.6167, 0.5403], ["C", "2i", 0.3484, 0.3192, 0.3496], ["C", "2i", 0.338, 0.1678, 0.9953], ["C", "2i", 0.3546, 0.8361, 0.8383], ["C", "2i", 0.3909, 0.4951, 0.706], ["C", "2i", 0.4182, 0.4214, 0.2749], ["C", "2i", 0.4608, 0.0691, 0.1591], ["C", "2i", 0.4821, 0.7347, 1.0027], ["C", "2i", 0.4838, 0.3008, 0.441], ["H", "2i", 0.029, 0.0716, 0.6969], ["H", "2i", 0.0366, 0.2925, 0.1692], ["H", "2i", 0.032, 0.5374, 0.2335], ["H", "2i", 0.0995, 0.1811, 0.4103], ["H", "2i", 0.1132, 0.4449, 0.5946], ["H", "2i", 0.1545, 0.8634, 0.3851], ["H", "2i", 0.1541, 0.6002, 0.1138], ["H", "2i", 0.1639, -0.0036, 0.0722], ["H", "2i", 0.1887, 0.6604, 0.9183], ["H", "2i", 0.2239, 0.6336, 0.4691], ["H", "2i", 0.2592, 0.6708, 0.2703], ["H", "2i", 0.3192, 0.4351, 0.2012], ["H", "2i", 0.3424, 0.415, 0.7632], ["H", "2i", 0.4412, -0.0056, 0.2235], ["H", "2i", 0.4629, 0.6575, 0.0648], ["O", "2i", 0.1719, 0.3775, 0.9812], ["O", "2i", 0.1845, 0.1577, 0.9058], ["O", "2i", 0.2348, 0.9197, 0.6664], ["Br", "2i", 0.4087, 0.1588, 0.5411]], "relaxed_in": "r²SCAN+rVV10", "starting_structure": "a measured one from the Crystallography Open Database"}, "values": {"r²SCAN_gap_without_the_coupling_eV": 2.34, "r²SCAN_gap_with_the_coupling_eV": 2.33, "valence_top_at": "zone-boundary point k = (0, 0, 0.5)", "conduction_bottom_at": "zone-boundary point k = (0, 0.5, 0)", "valence_spin_splitting_meV": 0, "valence_spin_splitting_coefficient_α_eV_Å": 0, "conduction_spin_splitting_meV": 0, "conduction_spin_splitting_coefficient_α_eV_Å": 0}, "ground_state": {"method": "r²SCAN+rVV10", "program": "dft", "energy_above_hull_meV_per_atom": 236, "magnetic_order": "none"}, "notes_on_the_results": {"notes": ["Without the coupling, neither edge is a threefold level that lies clear of the other bands, so no split-off energy is given.", "The remaining notes are on the crystal's structure and ground state.", "Its volume ends 9% smaller than in the measured structure from which it began. The calculation leaves out thermal and zero-point expansion."]}, "run_times": {"this_property": ["r²SCAN single point, 2 runs (76 atoms): 13 s (18 k-points) and 32 s (60 k-points) on 16 vCPUs (Intel Xeon).", "r²SCAN single point with band energies, 2 runs (76 atoms, 18 k-points): 24 s (bands at 29 k-points) and 43 s (bands at 65 k-points) on 16 vCPUs (Intel Xeon).", "r²SCAN+SOC single point with band energies (76 atoms, 18 k-points, with a search for the band edges over many further k-points): 53 s on 16 vCPUs (Intel Xeon).", "Together these used 44 vCPU-minutes."]}}